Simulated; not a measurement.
{"formula": "Bi2O3", "space_group": "Pccn", "property": "point defect", "of": {"defect": "S on O's site", "site": ["O", "8e", 0.1256, 0.0575, 0.8343]}, "method": {"name": "r²SCAN supercell at one k-point, searched from several starting structures in PBEsol, relaxed in VASP, given its energies by single points in our DFT code, corrected for its size, and set against HSE06's band edges", "program": "VASP 6.6.1 for the supercells' structures, with our DFT code for their energies, our DFT code for the band edges and the permittivity, and pydefect 0.10.1 for the correction", "known_error": "This sort of defect wasn't checked systematically, but donors' levels deeper than 0.1 eV were 0.4 eV from measured ones on average, and anion vacancies' 0.6 eV; formation energies were 0.5 eV off for Schottky and Frenkel pairs, nearly all in halides, and a like calculation of neutral oxygen vacancies was 0.8 eV off. All those tests but the oxygen vacancies' had VASP's energies for the supercells, and not our DFT code's. The cells weren't relaxed again in our DFT code, which would usually change the energies only slightly. A capture's relaxation and emission peak are more sensitive to that."}, "caution": "Some of these results are doubtful; see the notes after them.", "values": {"host_band_gap_eV": 3.27, "stable_charges": null, "transition_levels": [{"charges": "+3/+2", "above_valence_band_eV": 0.68, "below_conduction_band_eV": 2.6}, {"charges": "+2/0", "above_valence_band_eV": 1.26, "below_conduction_band_eV": 2.01}, {"charges": "0/-2", "above_valence_band_eV": 3.22, "below_conduction_band_eV": 0.06}], "formation_energy_with_fermi_level_at_valence_band_top_eV": {"+4": null, "+3": -2.04, "+2": null, "0": 1.17, "-1": 4.59, "-2": 7.6}, "formation_energy_with_fermi_level_in_mid_gap_eV": 1.17, "growth_for_these_energies": {"favours_the_defect": "most", "chemical_potentials_from_elements_at_0_K_eV": {"S": -1.08, "O": -2.13}, "in_equilibrium_with": ["elemental Bi", "solid Bi₁₄O₂₀(SO₄) from the Materials Project"]}, "unpaired_electrons": {"+3": 1, "+2": null, "0": 0, "-2": 0}}, "structure": {"cell": {"a": 5.118, "b": 12.689, "c": 5.602}, "sites": [["Bi", "8e", 0.0418, 0.1261, 0.1823], ["O", "4c", 0.25, 0.25, 0.4902], ["O", "8e", 0.1256, 0.0575, 0.8343]], "relaxed_in": "r²SCAN", "starting_structure": "a measured one from the Crystallography Open Database"}, "ground_state": {"method": "r²SCAN", "program": "our DFT code", "energy_above_hull_meV_per_atom": 0, "magnetic_order": "none"}, "notes_on_the_results": {"notes": ["Charges from +4 to −2 were calculated, in a supercell of 80 atoms whose images lie 11.2 Å apart. There, at one mean-value k-point, away from Γ, VASP relaxed 24 defect structures with PBEsol, and then, with r²SCAN, the best at each charge that the defect held. A relaxation stops, often at its first step in the second functional, once it is predicted to gain under 4 meV more in the first or 8 meV in the second, and that gain is counted. One that runs out of steps may have up to 50 meV left. The size correction (after Kumagai and Oba) uses a static permittivity of 15 to 63 by axis. Of two sites it is on the one that is lowest at a charge of 0, by 0.96 eV in PBEsol. Its other charges were started only there, and on another site its levels may differ.", "Aligned by the mean electrostatic potential, HSE06's valence-band top lies 0.44 eV below r²SCAN's, and its conduction-band bottom 0.17 eV above r²SCAN's, whose gap is 2.67 eV with the supercell's settings. These values leave out spin–orbit coupling, which narrows the ground state's gap by 0.09 eV. Unless it is said below, a deep level stays put while those edges move, so its depth changes by that edge's shift.", "The formation energies and levels are from single points in our DFT code with r²SCAN, at the same k-point, on the structures that VASP relaxed: the perfect cell's and the defect's at charges of +4, +3, +2, +1, 0, −1 and −2, and also as the trapped hole distorts it. The elements' energies are our DFT code's too, as the chemical potentials are. The structures, the spins, the orbitals that decide which states count and the relaxation that follows a capture are VASP's. So are r²SCAN's own gap and band edges above.", "The level (+2/0) takes more than one electron at once (negative U), and there the charge +1 lies 0.66 eV higher with its hole self-trapped (and its self-interaction taken out). The level (0/−2) takes more than one electron at once (negative U), and there the charge −1 lies 0.21 eV higher.", "At a charge of 0, it has 3 Bi at 2.50 to 2.82 Å and 2 O at 2.90 to 3.01 Å, where O had 3 Bi at 2.09 to 2.48 Å and 2 O at 2.67 to 3.09 Å, and lies 0.6 Å off the site. At a charge of +2, it has 1 O at 1.66 Å, where O had 3 Bi at 2.09 to 2.48 Å (of which 3 Bi are now 2.55 to 3.20 Å away), and lies 0.6 Å off the site, and one O atom has moved 1.5 Å towards the defect's site. At a charge of −2, it has 3 Bi at 2.58 to 2.94 Å and 2 O at 2.98 to 3.09 Å, where O had 3 Bi at 2.09 to 2.48 Å and 2 O at 2.68 Å, and lies 0.5 Å off the site, and one Bi atom has moved 0.8 Å away from the defect's site. At a charge of +3, with one unpaired electron and 67% of the atoms' spin on one S and one O, it has 1 O at 1.59 Å, where O had 3 Bi at 2.09 to 2.48 Å (of which 3 Bi are now 2.61 to 3.35 Å away), and lies 0.8 Å off the site, and one O atom has moved 1.5 Å off its site.", "At a charge of +4 it or the atoms near it can rearrange, but the best such structure that was found didn't come out stable: it has 1 O at 1.58 Å, where O had 3 Bi at 2.09 to 2.48 Å (of which 3 Bi are now 2.81 to 3.16 Å away), and lies 1.2 Å off the site, and one O atom has moved 1.3 Å off its site.", "That near the conduction-band bottom, and at so high a charge, (0/−2) may not lie in the gap at all, given the error of the correction for the cell's size.", "With the Fermi level at the valence-band top, the formation energy is 0.56 eV at a charge of +1. By these runs that charge is never stable.", "O₂ is taken as no richer than at 1000 K and 1 bar, and all else is at 0 K. With the Fermi level near enough to the valence-band top its energy is below zero, so it would form until it had pushed the Fermi level back.", "The level (0/−2) lies inside r²SCAN's own conduction band, and would leave the gap if it moved with that edge to HSE06's. An electron that might trap itself beside it wasn't sought. Only the nearest neighbours are listed, so longer bonds may be left out. In such a compound of Bi, HSE06's gap may be too wide as well as too narrow, and the levels' depths err with it. The edges' error also passes into the formation energies of charged states, and of those with a shallow or localised carrier.", "Another form of this crystal is 3 meV per atom lower, so this one may be unstable to a distortion that this supercell can't hold.", "With two or more holes, this defect may have a lower structure than the search found, since the atoms around it can then bond or move in more ways than were tried. So the values that this is likeliest to change aren't given, and the others are for the structures that were found.", "The remaining notes are on the crystal's structure and ground state.", "Without spin–orbit coupling, a wide gap in r²SCAN of an oxide of Bi is typically within about 10% of the measured edge of absorption."]}, "run_times": {"this_property": ["Our DFT code, r²SCAN single point, 10 runs: from 14 s (20 atoms, 24 k-points) to 3.2 min (80 atoms, 1 k-point, spin-polarised, charged cell) on 4 vCPUs, summing to 17 min.", "Our DFT code, HSE06 single point (20 atoms, 24 k-points): 51 s on 16 vCPUs (AMD EPYC).", "Our DFT code, r²SCAN single point with band energies, 2 runs (20 atoms, 64 k-points): 18 s (bands at 4 k-points) and 52 s (bands at 14 k-points) on 4 vCPUs.", "Our DFT code, r²SCAN DFPT Γ-point phonons, permittivity and Born charges with their ground state (20 atoms, 48 k-points, further k-points of its own for the field's response): 1.7 min on 16 vCPUs (AMD EPYC).", "Our DFT code, r²SCAN DFPT Γ-point phonons with their ground state (20 atoms, 168 k-points): 2.4 min on 16 vCPUs (AMD EPYC).", "pydefect, finite-size charge corrections, 36 runs: 2 to 9 s each on 4 vCPUs, summing to 1.7 min.", "Its runs, timed or not, include those on the perfect crystal, and any on an element, but not those behind its hull of competing phases."]}}